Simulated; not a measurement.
{"material": "amorphous SiO₂/largely crystalline HfO₂ with an oxide layer of W", "family": "dipole layers between amorphous silica and largely crystalline hafnia", "design": {"dopant": "W", "codopant": null, "share": 50}, "added_cations_1e14_per_cm2": {"W": 7.26}, "method": "Learned potentials made this structure. NEP89 quenched the two films, and PET-MAD relaxed them, and then, with every mass set to 25 u, melted the middle of the stack at 5000 K, held it at 3200 K for 4.5 ps, cooled it to 1400 K in 9 ps and then to 100 K, and relaxed it. r²SCAN at 500 eV (PAW, Γ point, dipole correction) then relaxed it for up to 12 steps, towards 0.12 eV/Å. Atoms tagged 0 stayed where the potentials put them, and those tagged 2 moved as one body. The undoped stacks' and crystalline oxides' values were calculated beforehand in the DFT code, with the same PAW files. A threshold shift is the vacuum step of a blank, which is the same stack with a layer of HfO₂, less this stack's.", "check_against_measurements": "This method missed its check: for six elements, differences between mean shifts were 0.32 V off, where 0.25 was allowed and predicting no change gives 0.44. That supports a large change's direction, and not its size. The other quantities are unchecked. No measured shift was compared for W.", "limits": "There is no silicon channel, gate metal or fixed charge, and the layer was put at the interface by hand. The potentials have no explicit long-range electrostatics. PET-MAD's energies favour large dipoles more than r²SCAN's do, so it probably exaggerates differences between layers. The slab's free faces can set its gap. The melt's height is fixed by an assumed volume for each oxide, which the added thickness mostly repeats.", "note": "This is one small glass. Its step scatters from glass to glass by 0.6 to 1.2 V, depending on the layer, so only the mean of many is a prediction. A state's shares are as the DFT code divides it among the atoms, and another division would give other shares.", "zero_of_the_shifts": "The blank only adds HfO₂ to HfO₂, which should shift nothing, yet its vacuum step lies 0.26 ± 0.05 V from that of the stack with no layer, for an unknown cause. So the zero of these shifts is unsure by about that much, and those from the blank were mostly more negative than the measured ones. This layer's mean shift is negative from the blank and positive from the stack with no layer, so the calculation doesn't show which way it moves a threshold.", "threshold_shift_of_all_cells_V": {"mean": -0.239, "standard_error": 0.08, "cells": 127, "mean_from_the_stack_with_no_layer": 0.022}, "r2SCAN": {"vacuum_step_hafnia_less_silica_eV": -0.429, "slab_gap_eV": 3.201, "highest_filled_state_shares": {"O": 0.95, "Si": 0.0, "Hf": 0.04, "W": 0.0}, "lowest_empty_state_shares": {"O": 0.39, "Si": 0.0, "Hf": 0.06, "W": 0.55}, "threshold_shift_V": -1.159, "largest_force_left_eV_per_angstrom": 0.116, "dopants": {"W": {"effective_coordination_number": 4.28, "oxygen_bond_angstrom": 1.813, "share_of_its_oxygens_on_Si": 0.06, "share_of_its_oxygens_on_Hf": 0.76}}, "Si_O_Si_bridges": 46, "oxygens_on_one_Si": 4, "O_O_bonds": 0}, "structure_from_the_learned_potentials": {"cell_angstrom": [10.5, 10.5, 31.0], "elements": "O Si O O Si O O O O O O O Si Si O O Si Si O O Si O O O O O O Si Si O Si Si O Si Si Si O Si O O O Si Si O O O O O Si Si O O Si Si O O O O O O Si O O O O Si O O O O Si O O O O Hf O O Hf O O O O O O O Hf O O O O O O Hf O O O O Hf O O O Hf Hf O O Hf Hf O O O O O O O O Hf O Hf O Hf Hf O Hf O Hf O Hf O Hf Hf O Hf O O Hf O Hf Hf O O Hf O Hf O O W W O O O O W W O O O W O O O O O O O W O O O W O O O O W O", "tags": "11101010001001110000010010011111101100010101111100010010000101001011001012222211221111222121212211221211112221111112122212222121211121212221121111111111111111111111111111111111", "positions_angstrom": [[4.126, 5.031, 10.521], [1.51, 8.036, 11.969], [10.381, 2.115, 11.173], [10.174, 3.996, 5.411], [4.786, 1.95, 11.292], [6.128, 1.006, 5.889], [5.941, 1.146, 10.541], [4.032, 7.667, 8.512], [0.287, 7.834, 7.727], [8.171, 8.088, 8.077], [4.006, 0.91, 12.252], [9.475, 1.37, 5.802], [5.433, 10.312, 6.783], [3.338, 3.899, 9.664], [9.645, 8.462, 10.051], [9.097, 10.362, 11.662], [9.619, 8.668, 8.477], [2.504, 10.096, 7.045], [2.319, 4.42, 5.79], [2.261, 8.677, 6.243], [0.765, 8.012, 6.183], [6.908, 6.747, 10.157], [1.303, 0.606, 6.672], [10.314, 9.224, 5.572], [4.142, 0.521, 15.762], [5.412, 8.695, 6.466], [7.575, 3.194, 5.713], [1.994, 5.203, 13.367], [3.748, 9.795, 12.256], [3.942, 2.445, 9.999], [7.151, 6.598, 11.736], [8.905, 1.387, 11.14], [9.973, 4.37, 10.101], [4.936, 7.294, 7.208], [4.723, 4.799, 12.019], [0.521, 3.61, 11.054], [6.409, 2.52, 8.015], [6.594, 1.3, 9.077], [6.242, 6.45, 7.655], [1.835, 3.708, 10.15], [8.523, 5.543, 8.635], [9.184, 8.772, 11.57], [10.264, 0.127, 6.456], [8.164, 1.416, 9.681], [0.866, 4.353, 12.479], [2.146, 9.466, 12.393], [5.747, 6.024, 12.34], [4.362, 9.076, 13.565], [9.132, 2.937, 6.12], [0.816, 5.0, 6.043], [6.099, 10.469, 8.266], [2.005, 7.812, 10.407], [6.217, 2.586, 6.39], [9.75, 4.507, 8.509], [1.958, 6.799, 12.933], [9.269, 3.171, 7.724], [0.504, 5.069, 7.641], [4.152, 6.164, 6.332], [0.719, 6.55, 5.479], [4.148, 9.206, 10.76], [3.755, 4.588, 6.562], [3.496, 4.714, 13.048], [2.544, 9.824, 8.637], [3.454, 4.271, 8.126], [10.439, 8.144, 12.361], [7.463, 6.754, 8.648], [5.352, 3.281, 12.059], [8.114, 2.037, 12.421], [3.888, 0.28, 6.642], [4.923, 3.544, 6.064], [3.191, 8.61, 9.565], [9.679, 10.195, 7.919], [9.303, 0.774, 21.922], [2.736, 2.519, 23.569], [0.01, 2.51, 23.764], [4.14, 7.76, 24.059], [2.768, 0.762, 25.52], [8.02, 0.762, 25.52], [10.22, 0.421, 20.091], [1.775, 5.149, 14.952], [0.004, 6.007, 23.768], [8.014, 4.261, 25.535], [1.624, 7.449, 21.208], [3.912, 0.376, 21.76], [6.389, 1.472, 18.609], [4.708, 5.002, 21.752], [9.387, 4.257, 24.059], [2.764, 4.259, 25.529], [0.329, 0.756, 25.579], [9.88, 6.178, 14.729], [2.727, 6.005, 23.572], [10.01, 8.321, 16.481], [7.977, 6.005, 23.574], [3.16, 5.202, 17.044], [7.987, 2.521, 23.573], [0.01, 9.505, 23.76], [8.706, 9.442, 19.982], [6.637, 7.498, 21.568], [1.478, 2.51, 25.151], [8.017, 7.758, 25.524], [3.924, 7.908, 21.961], [5.575, 7.765, 25.589], [5.298, 1.46, 20.336], [1.033, 7.042, 15.756], [8.138, 10.208, 17.424], [8.791, 4.425, 21.803], [4.14, 4.261, 24.059], [6.729, 2.513, 25.156], [5.256, 9.51, 23.767], [2.094, 3.316, 17.96], [7.648, 3.637, 17.662], [0.884, 2.17, 20.089], [1.195, 10.105, 21.26], [6.748, 0.779, 21.649], [1.47, 4.776, 20.963], [0.325, 7.758, 25.584], [3.248, 6.125, 20.979], [5.58, 0.761, 25.581], [9.392, 7.756, 24.056], [5.573, 4.261, 25.588], [3.706, 8.935, 15.441], [4.146, 0.763, 24.055], [2.765, 7.758, 25.526], [6.724, 6.01, 25.159], [5.261, 2.514, 23.766], [8.09, 2.439, 21.424], [5.253, 6.013, 23.773], [7.507, 9.313, 21.536], [2.734, 9.508, 23.571], [10.43, 6.413, 21.177], [6.702, 5.57, 21.708], [4.658, 8.965, 17.279], [1.476, 9.506, 25.151], [1.73, 9.114, 15.569], [7.986, 9.508, 23.572], [9.008, 8.22, 18.262], [0.322, 4.257, 25.585], [9.397, 0.757, 24.054], [6.727, 9.51, 25.153], [1.687, 1.147, 16.463], [3.875, 1.254, 18.456], [1.473, 6.005, 25.155], [5.793, 9.781, 20.085], [0.128, 10.339, 16.474], [3.319, 9.267, 19.72], [7.824, 8.047, 12.106], [7.03, 5.27, 17.915], [8.611, 5.082, 14.132], [8.719, 1.789, 19.551], [6.886, 7.972, 18.521], [7.044, 5.455, 19.7], [8.236, 5.503, 12.337], [5.238, 8.514, 18.902], [2.832, 9.405, 21.411], [8.948, 3.359, 14.403], [6.337, 3.126, 20.872], [5.323, 5.479, 17.357], [3.348, 1.719, 16.829], [7.349, 1.83, 15.861], [4.538, 7.041, 19.58], [9.544, 0.426, 14.709], [1.382, 6.113, 17.366], [9.276, 7.766, 22.011], [0.159, 9.832, 18.426], [7.178, 5.395, 15.013], [2.134, 3.436, 19.778], [3.303, 7.011, 15.89], [9.744, 1.661, 17.207], [3.867, 3.357, 16.236], [7.969, 1.489, 17.64], [6.932, 0.145, 13.88], [3.574, 2.744, 20.51], [3.145, 5.12, 19.164], [8.28, 6.37, 17.305], [8.096, 1.339, 14.207], [9.838, 6.872, 19.434]]}, "structure_after_r2SCAN": {"cell_angstrom": [10.5, 10.5, 31.0], "elements": "O Si O O Si O O O O O O O Si Si O O Si Si O O Si O O O O O O Si Si O Si Si O Si Si Si O Si O O O Si Si O O O O O Si Si O O Si Si O O O O O O Si O O O O Si O O O O Si O O O O Hf O O Hf O O O O O O O Hf O O O O O O Hf O O O O Hf O O O Hf Hf O O Hf Hf O O O O O O O O Hf O Hf O Hf Hf O Hf O Hf O Hf O Hf Hf O Hf O O Hf O Hf Hf O O Hf O Hf O O W W O O O O W W O O O W O O O O O O O W O O O W O O O O W O", "tags": "11101010001001110000010010011111101100010101111100010010000101001011001012222211221111222121212211221211112221111112122212222121211121212221121111111111111111111111111111111111", "positions_angstrom": [[4.134, 5.066, 10.51], [1.512, 8.108, 11.943], [10.398, 2.123, 11.136], [10.174, 3.996, 5.411], [4.836, 1.999, 11.271], [6.128, 1.006, 5.889], [6.0, 1.16, 10.568], [4.032, 7.667, 8.512], [0.287, 7.834, 7.727], [8.171, 8.088, 8.077], [3.983, 0.976, 12.173], [9.475, 1.37, 5.802], [5.433, 10.312, 6.783], [3.378, 3.908, 9.66], [9.646, 8.489, 10.054], [9.042, 10.429, 11.623], [9.619, 8.668, 8.477], [2.504, 10.096, 7.045], [2.319, 4.42, 5.79], [2.261, 8.677, 6.243], [0.765, 8.012, 6.183], [6.887, 6.802, 10.139], [1.303, 0.606, 6.672], [10.314, 9.224, 5.572], [4.084, 0.764, 15.45], [5.412, 8.695, 6.466], [7.575, 3.194, 5.713], [1.986, 5.265, 13.343], [3.795, 9.856, 12.161], [4.07, 2.485, 9.93], [7.142, 6.661, 11.711], [8.906, 1.44, 11.051], [10.038, 4.388, 10.084], [4.936, 7.294, 7.208], [4.728, 4.855, 12.013], [0.562, 3.609, 11.044], [6.409, 2.52, 8.015], [6.594, 1.3, 9.077], [6.242, 6.45, 7.655], [1.9, 3.63, 10.179], [8.523, 5.543, 8.635], [9.172, 8.841, 11.562], [10.264, 0.127, 6.456], [8.185, 1.42, 9.591], [0.889, 4.396, 12.445], [2.2, 9.516, 12.348], [5.745, 6.086, 12.326], [4.48, 9.145, 13.419], [9.132, 2.937, 6.12], [0.816, 5.0, 6.043], [6.099, 10.469, 8.266], [2.01, 7.836, 10.395], [6.217, 2.586, 6.39], [9.75, 4.507, 8.509], [1.9, 6.863, 12.916], [9.269, 3.171, 7.724], [0.504, 5.069, 7.641], [4.152, 6.164, 6.332], [0.719, 6.55, 5.479], [4.18, 9.245, 10.685], [3.755, 4.588, 6.562], [3.494, 4.801, 13.029], [2.544, 9.824, 8.637], [3.454, 4.271, 8.126], [10.454, 8.284, 12.36], [7.463, 6.754, 8.648], [5.352, 3.336, 12.061], [8.055, 2.184, 12.231], [3.888, 0.28, 6.642], [4.923, 3.544, 6.064], [3.196, 8.617, 9.545], [9.679, 10.195, 7.919], [9.2, 1.154, 21.572], [2.623, 2.914, 23.221], [-0.103, 2.906, 23.416], [4.027, 8.155, 23.711], [2.655, 1.157, 25.172], [7.907, 1.158, 25.172], [10.113, 0.776, 19.749], [1.75, 5.242, 14.919], [-0.109, 6.402, 23.42], [7.901, 4.656, 25.187], [1.509, 7.826, 20.88], [3.799, 0.736, 21.415], [6.303, 1.771, 18.274], [4.594, 5.355, 21.432], [9.274, 4.653, 23.712], [2.651, 4.654, 25.182], [0.216, 1.151, 25.231], [9.861, 6.284, 14.59], [2.614, 6.4, 23.224], [9.946, 8.6, 16.186], [7.864, 6.4, 23.226], [3.07, 5.45, 16.773], [7.874, 2.916, 23.226], [-0.102, 9.9, 23.412], [8.596, 9.814, 19.647], [6.535, 7.873, 21.216], [1.365, 2.905, 24.804], [7.904, 8.153, 25.177], [3.81, 8.278, 21.631], [5.462, 8.16, 25.241], [5.184, 1.814, 19.995], [0.97, 7.317, 15.536], [8.046, 10.524, 17.101], [8.667, 4.819, 21.453], [4.027, 4.657, 23.711], [6.616, 2.908, 24.808], [5.144, 9.905, 23.419], [2.042, 3.628, 17.648], [7.614, 3.933, 17.362], [0.724, 2.561, 19.748], [1.086, 10.478, 20.899], [6.644, 1.17, 21.325], [1.35, 5.139, 20.67], [0.212, 8.154, 25.236], [3.123, 6.476, 20.695], [5.467, 1.157, 25.234], [9.279, 8.151, 23.708], [5.46, 4.656, 25.24], [3.66, 9.156, 15.237], [4.033, 1.158, 23.707], [2.652, 8.153, 25.179], [6.611, 6.406, 24.811], [5.148, 2.909, 23.418], [7.967, 2.819, 21.081], [5.14, 6.408, 23.425], [7.405, 9.702, 21.2], [2.622, 9.904, 23.223], [10.315, 6.775, 20.861], [6.591, 5.955, 21.362], [4.58, 9.24, 17.026], [1.364, 9.901, 24.804], [1.696, 9.381, 15.363], [7.874, 9.904, 23.224], [8.906, 8.552, 17.95], [0.21, 4.652, 25.238], [9.284, 1.153, 23.706], [6.614, 9.905, 24.806], [1.632, 1.468, 16.154], [3.807, 1.527, 18.153], [1.36, 6.4, 24.808], [5.679, 10.133, 19.81], [0.113, 10.611, 16.21], [3.213, 9.592, 19.39], [7.822, 8.098, 12.099], [6.941, 5.56, 17.571], [8.654, 5.124, 13.999], [8.592, 2.135, 19.225], [6.803, 8.324, 18.272], [6.941, 5.806, 19.345], [8.242, 5.547, 12.214], [5.155, 8.825, 18.662], [2.716, 9.765, 21.074], [9.128, 3.435, 14.174], [6.224, 3.486, 20.488], [5.224, 5.754, 17.049], [3.313, 1.98, 16.511], [7.268, 2.135, 15.534], [4.454, 7.343, 19.313], [9.516, 0.58, 14.465], [1.322, 6.47, 17.165], [9.172, 8.153, 21.666], [0.09, 10.106, 18.141], [7.204, 5.312, 14.903], [2.012, 3.792, 19.465], [3.219, 7.235, 15.602], [9.694, 1.931, 16.97], [3.857, 3.608, 15.951], [7.9, 1.807, 17.353], [6.908, 0.229, 13.697], [3.434, 3.063, 20.189], [3.031, 5.442, 18.89], [8.13, 6.732, 16.97], [8.04, 1.461, 14.001], [9.717, 7.2, 19.116]]}, "run_times": ["melt and quench of 2 cells with the learned potential PET-MAD, 64 runs (176 atoms): 2,266 to 5,828 s each on 4 vCPUs (AMD EPYC, Intel Xeon).", "r²SCAN relaxation, 126 runs (176 atoms): 113 to 816 s each on 16 vCPUs (AMD EPYC, Intel Xeon).", "HSE06 single point, 4 runs (176 atoms): 574 to 992 s each on 16 vCPUs (AMD EPYC, Intel Xeon).", "r²SCAN relaxation (176 atoms): 554 s on 16 vCPUs (AMD EPYC)."]}